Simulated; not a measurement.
{"step": "Al(CH3CH(CH2)CH3)3* → Al(CH3CH(CH2)CH3)2* + CH3CH(CH2)CH3*", "covered_by": "tmm*, 3 in the cell, or 1.9 a nm²", "abbreviations": {"CH3CH(CH2)CH3": "isobutyl, C4H9", "tmm": "trimethylenemethane, C4H6"}, "face": "RuAl(100)", "about": "Part of a network of reactions for the thermal atomic layer deposition of RuAl on itself. The slab was cut from the crystal at rev-vdW-DF2's lattice (a = 2.993 Å), and is 8.8 Å thick, with its lowest 57% of atoms held and Al outermost. In rev-vdW-DF2 it had the lowest surface energy of 8 endings of 5 low-index faces that aren't polar, each in its smallest cell, at chemical potentials midway between those of the film's equilibria with its two neighbouring solids. In rev-vdW-DF2's tests of this slab with Cl, CO and an adatom, a finer k-mesh than the energies' moved an energy of adsorption by up to 0.02 eV (0.9%), a wider cell (where the site was the same) by 0.02 eV (0.9%), and more held layers by 0.02 eV (1.2%), where the percentages are of those energies' mean size.", "method": "Plane-wave PAW DFT in our DFT code. rev-vdW-DF2 made the structures and vibrations, from starts that learned potentials proposed, and r²SCAN+rVV10, optB88-vdW and RPBE are single points on those structures. optB88-vdW is close kin to rev-vdW-DF2, so their agreement shows little. RPBE has no dispersion, so it binds large fragments too weakly, to the slab and to each other. A star marks what is adsorbed. Energies are electronic, with no zero-point energy unless they say so. PET-MAD ran with D3 dispersion. The slab is Al72Ru54, with its lowest 72 atoms held, in a cell of 1.61 nm² by 27.5 Å, with a dipole correction. Its k-mesh is 2×2 shifted for structures and 3×3 for energies, which are extrapolated from a Gaussian smearing of 0.2 eV. Each energy had a search for lower electronic states. rev-vdW-DF2's also tested for a magnet, and the other methods have spin only where it found one. In a bond or a structure the slab's atoms are marked (s) and the layer's (l), and z is from the slab's highest atom under the layer alone. Atoms count as bonded within 1.22 times the sum of their covalent radii plus 0.1 Å, and hollows of different stacking aren't told apart. Wavenumbers are with the slab held still, so by the reduced mass the stretch of a bond to one of its atoms is too low, by up to about half where that atom is much the lighter. The layer is held still too, so the stretch of a heavy atom's bond to one of its light atoms can be several times too low. The layer's copies are spectators, and whatever the equation names is added to them. Every structure has that same count, which stay whole on the slab but are arranged anew, and its energy is taken against the layer alone, as its own search arranged it, which needn't be the lowest way. What is added can squeeze the spectators into the rest of a small cell, which can cost more than on a wide face at this coverage. Only a metal atom that is added, bare or in a complex, may bond to spectators, and not if one of its ligands is their like. Any other bond to one counts as another species, and so as another step. Whether such a layer would form, or last at a process's temperature, isn't tested here. Each reactant and product is at its lowest found, in a cell of its own with the whole layer. But Al(CH3CH(CH2)CH3)3* was sought by landing the free molecule, so a lower form may lie behind a barrier. A path may pass through such a form, and the values still count from the given one.", "the_layer_alone_in_rev-vdW-DF2": {"copies_by_their_bonds": {"C to 1 Al (×3)": 3}}, "search": "The learned potential PET-MAD began 18 scans and 40 guesses with the bonds half made, tried tops in 160 further arrangements of the spectators, and refined the lowest. A further search put DFT's top on the clean face among the spectators. DFT tried only the lowest few paths, and a lower one may exist. Moves between sites, of the spectators too, are taken to be faster than the step.", "known_errors": ["Against 15 barriers of small molecules on Ru, Rh, Ir and NiAl, derived from measurements (three are those of functionals that match molecular beams, one of them RPBE), the mean absolute error was 0.41 eV (46% of the mean size) in rev-vdW-DF2, 0.50 (55%) in r²SCAN+rVV10, 0.35 (39%) in optB88-vdW and 0.16 (18%) in RPBE. On average rev-vdW-DF2 put the 7 from the gas 0.56 eV (77%) too low, the 5 splittings on the surface 0.29 eV (31%) too low and the 3 recombinations 0.28 eV (22%) too high. In rev-vdW-DF2, 29 differences between them of over 0.2 eV (0.87 on average) were 58% off, and 86% had the right sign. So rev-vdW-DF2 missed our pass mark (0.2 eV and 25%, with differences under 50% off and 85% right in sign). RPBE met it. Trends between faces are barely tested. No measured case had a halogen, a precursor or a large ligand, or was on Mo or a silicide.", "In all 26 whole reactions that were checked against tabulated enthalpies (of metal halides, carbonyls and RuO₄), all four methods put the way from the gaseous precursor to the film too far uphill, by a mean 1.6 to 1.9 eV a molecule (47% to 57% of the mean size). Their spread doesn't show this error, and how it's shared among the steps is unknown.", "That check is of clean faces. Among spectators only two values were checked, water's binding among O on Ru and CO's barrier to burning among O on Rh (with 0.44 of a layer, against the measured 0.5), and the mean absolute error was 0.18 eV (20% of the mean size) in rev-vdW-DF2, 0.33 (37%) in r²SCAN+rVV10, 0.18 (21%) in optB88-vdW and 0.27 (30%) in RPBE. These are too few for a pass.", "A lower arrangement may exist. A fragment that is no step's reactant has seldom had such a start.", "Of 161 random states and tops on covered faces, a search twice as long from another seed found one lower by over 0.1 eV for 29 (18%), by 1.12 eV at most, and only a higher one for 25. It found one for 1 of the 2 that had none.", "In 14 random cases with no spin in the narrower cells, VASP's r²SCAN+rVV10 gave the saddles' heights over their two ends within 0.008 eV of this program's on average (1.0% of their mean size), and 0.04 eV at worst."], "outcome": "The top is a saddle that was converged on DFT's forces, with a negative curvature along its mode. DFT relaxations from its two sides gave the structures before and after it. Those could stop at 0.05 eV/Å, so either may be a shelf and no true minimum.", "top_above_the_reactants_eV": {"covered": {"rev-vdW-DF2": 0.8, "r²SCAN+rVV10": 0.94, "optB88-vdW": 0.83, "RPBE": 1.6, "range": "0.80 eV, 77% of their mean size (0.14 eV without RPBE)"}, "clean": {"rev-vdW-DF2": 0.71, "r²SCAN+rVV10": 1.01, "optB88-vdW": 0.62, "RPBE": 0.34}}, "top_above_the_free_molecule_eV": {"covered": {"rev-vdW-DF2": -0.13, "r²SCAN+rVV10": -0.02, "optB88-vdW": -0.39, "RPBE": 2.18, "range": "2.57 eV, 378% of their mean size (0.37 eV without RPBE)", "signs": "differ, but only by RPBE's"}, "clean": {"rev-vdW-DF2": -0.97, "r²SCAN+rVV10": -0.82, "optB88-vdW": -1.16, "RPBE": 0.55}}, "rise_of_the_top_from_the_clean_face_eV": {"rev-vdW-DF2": 0.84, "r²SCAN+rVV10": 0.8, "optB88-vdW": 0.77, "RPBE": 1.63, "range": "0.86 eV, 85% of their mean size (0.07 eV without RPBE)", "signs": "agree"}, "rates": {"about": "By transition-state theory, at kT/h over the highest in free energy of the top and the two sides, with no tunnelling, diffusion or count of equivalent paths. Where two fragments meet, a constant is per site, and is to be multiplied by both coverages. The adsorbate's atoms vibrate harmonically on a rigid slab, with imaginary modes and those under 50 cm⁻¹ raised to that, which understates the entropy of what is loosely bound. They leave out the layer's own vibrations and the entropy of its arrangements. The products apart have no energy here, so no rise to them is counted.", "°C": [200, 300, 400], "forward": {"rev-vdW-DF2_zero_point_change_to_the_top_eV": -0.02, "rev-vdW-DF2_prefactor_over_the_top_at_300_°C_per_s": "3.0e+11", "log10_rate_constant_per_s": {"rev-vdW-DF2": [3.2, 4.6, 5.7], "r²SCAN+rVV10": [1.7, 3.4, 4.6], "optB88-vdW": [2.9, 4.4, 5.5], "RPBE": [-5.4, -2.4, -0.3], "range": [8.6, 7.0, 6.0], "range_without_RPBE": [1.5, 1.2, 1.1]}}, "from_the_gas": {"about": "Of an ideal gas that is trapped at every collision, and then either leaves or takes this step, on 15 sites a nm². It assumes a free way to where the path begins, which may be a ready hole in the layer, so the real chance may be orders of magnitude lower.", "collisions_per_site_and_s_at_10_Pa": [5700.0, 5200.0, 4800.0], "log10_chance_per_collision_if_the_way_in_is_free": {"rev-vdW-DF2": [-5.6, -5.7, -5.7], "r²SCAN+rVV10": [-6.8, -6.7, -6.6], "optB88-vdW": [-2.9, -3.5, -3.8], "RPBE": [-30.2, -26.0, -23.1], "range": [27.3, 22.5, 19.3], "range_without_RPBE": [3.9, 3.2, 2.8]}}}, "in_rev-vdW-DF2": {"apart": {"Al(CH3CH(CH2)CH3)3*": "no bond to the slab"}, "along_the_path": {"before": {"eV_against_the_top_on_the_structures_mesh": -0.58, "parting_Al1–C2_Å": 2.0, "bonded": "no bond to the slab"}, "top": {"eV_against_the_top_on_the_structures_mesh": 0.0, "parting_Al1–C2_Å": 2.33, "bonded": "Al to 1 Al; C to 1 Al"}, "after": {"eV_against_the_top_on_the_structures_mesh": -0.58, "parting_Al1–C2_Å": 3.54, "bonded": "Al to 1 Al; C to 1 Al"}}, "at_the_top": {"bonds_to_the_slab_Å": {"Al1–Al(s)": [3.03], "C2–Al(s)": [2.24]}, "own_bonds_Å": {"Al1–C2": 2.33, "C2–C5": 1.52, "C5–C7": 1.53, "C5–C11": 1.53, "Al1–C15": 2.02, "C15–C18": 1.53, "C18–C20": 1.53, "C18–C24": 1.53, "Al1–C28": 2.04, "C28–C31": 1.55, "C31–C33": 1.53, "C31–C37": 1.53}, "bader_charge_e": -0.55, "bader_charges_e": {"Al1": 1.76, "C2": -0.82, "C5": 0.1, "C7": 0.02, "C11": 0.02, "C15": -0.64, "C18": 0.1, "C20": 0.01, "C24": 0.01, "C28": -0.66, "C31": 0.09, "C33": 0.02, "C37": 0.02}, "work_function_eV": {"the_layer_alone": 3.78, "with_it": 3.8}, "wavenumbers_cm-1": "527i 50 56 61 68 72 77 81 91 93 98 118 125 131 144 154 167 194 207 228 235 244 261 269 288 334 344 351 367 372 374 407 440 482 512 559 581 616 659 785 793 801 805 871 896 905 910 936 941 944 945 953 955 1001 1003 1010 1012 1100 1141 1149 1150 1163 1165 1170 1190 1191 1287 1294 1296 1305 1316 1318 1321 1333 1344 1348 1351 1359 1369 1376 1394 1422 1425 1427 1432 1435 1438 1438 1444 1447 1448 1452 1460 2827 2861 2864 2872 2881 2883 2887 2913 2925 2930 2933 2937 2940 2949 2953 2962 2986 2989 2990 2993 2996 2998 2999 3002 3008 3012 3071", "to_the_nearest_spectators_Å": ["H6–H(l) 1.94", "H32–H(l) 2.18", "H22–H(l) 2.23"], "structure_Å": "Al1 0.00 0.00 2.67; C2 2.24 0.32 2.11; H3 1.60 1.06 1.61; H4 2.14 -0.74 1.88; C5 3.28 0.78 3.13; H6 4.28 0.60 2.68; C7 3.20 2.29 3.36; H8 4.01 2.62 4.03; H9 3.31 2.83 2.41; H10 2.24 2.58 3.81; C11 3.26 0.00 4.44; H12 4.11 0.29 5.08; H13 3.31 -1.08 4.27; H14 2.33 0.20 5.01; C15 -0.44 1.19 4.24; H16 0.53 1.53 4.65; H17 -0.83 0.47 4.99; C18 -1.40 2.38 4.17; H19 -1.56 2.77 5.19; C20 -2.76 1.96 3.63; H21 -2.66 1.62 2.58; H22 -3.49 2.78 3.66; H23 -3.19 1.12 4.21; C24 -0.83 3.53 3.34; H25 0.12 3.90 3.76; H26 -0.63 3.19 2.30; H27 -1.53 4.38 3.29; C28 -0.34 -2.00 2.85; H29 0.49 -2.50 2.30; H30 -1.24 -2.21 2.24; C31 -0.51 -2.71 4.21; H32 -0.51 -3.81 4.02; C33 -1.85 -2.39 4.86; H34 -2.69 -2.70 4.22; H35 -1.96 -1.31 5.06; H36 -1.96 -2.91 5.83; C37 0.65 -2.44 5.17; H38 0.55 -3.04 6.09; H39 1.62 -2.69 4.72; H40 0.68 -1.38 5.47; Al(s) -1.32 0.41 -0.03; Al(s) 2.87 0.41 -0.04; H(l) 6.17 0.87 2.35; H(l) 0.13 -4.91 2.26; H(l) -4.71 4.11 2.34"}}, "notes": ["Al(CH3CH(CH2)CH3)3* is bound differently on the clean face (Al to 4 Al and 1 Ru; C to 1 Al (×2); H to 1 Al), so the two faces' values are of unlike states.", "The two faces' tops are bound in unlike ways, so their difference includes a change of path.", "In RPBE the reactant lies above the free molecule at this structure, so barriers and rates from that state mean little there."], "doubts": ["The barrier to getting through the layer from the gas has no estimate here, and may be what limits this step."], "run_times": ["a search for a fragment's layers with the learned potential PET-MAD (226 atoms): 5,346 s on 16 vCPUs (AMD EPYC).", "anneals by molecular dynamics, and relaxations with a learned potential, and not DFT (156 atoms): 109 s on one shared H100.", "relaxations with a learned potential, and not DFT (156 atoms): 2 s on one shared H100.", "rev-vdW-DF2 relaxation of a slab in our DFT code, 4 runs (156 atoms): 99 to 364 s each on 16 vCPUs (AMD EPYC, Intel Xeon).", "rev-vdW-DF2 single point on a slab in our DFT code, with a search for lower electronic states, 3 runs (156 to 196 atoms): 100 to 445 s each on 16 vCPUs (AMD EPYC, Intel Xeon).", "a search for a fragment's poses with the learned potential PET-MAD (166 atoms): 1,411 s on 16 vCPUs (AMD EPYC).", "a search for a step's saddles with the learned potential PET-MAD, 3 runs (166 to 196 atoms): 2,742 to 10,175 s each on 16 vCPUs (AMD EPYC, Intel Xeon).", "a search for a fragment's poses among spectators with the learned potential PET-MAD (196 atoms): 832 s on 16 vCPUs (Intel Xeon).", "rev-vdW-DF2 search for a saddle and its ends in our DFT code, with the learned potential PET-MAD choosing the steps (196 atoms): 3,224 s on 16 vCPUs (Intel Xeon).", "r²SCAN+rVV10 single point on a slab in our DFT code, with a search for lower electronic states, 2 runs (156 to 196 atoms): 223 to 256 s each on 16 vCPUs (AMD EPYC).", "optB88-vdW single point on a slab in our DFT code, with a search for lower electronic states, 2 runs (156 to 196 atoms): 89 to 262 s each on 16 vCPUs (AMD EPYC, Intel Xeon).", "RPBE single point on a slab in our DFT code, with a search for lower electronic states, 2 runs (156 to 196 atoms): 71 to 76 s each on 16 vCPUs (AMD EPYC).", "rev-vdW-DF2 force constants of an adsorbate by finite differences in our DFT code, 7 runs (196 atoms): 679 to 3,543 s each on 16 vCPUs (AMD EPYC, Intel Xeon)."]}